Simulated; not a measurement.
{"formula": "CuZnP", "space_group": "P3m1", "property": "Bader charges", "method": {"name": "r²SCAN, with Bader's analysis of the density", "program": "our DFT code", "known_error": "In our tests on over 100 crystals, our DFT code's and VASP's mean charges of an element differed by 0.01 e in the median, and by about 0.3 e at most, in perchlorates, where our DFT code's match a calculation with all the electrons."}, "notes": ["Sites are numbered by element in the order of the structure's list, and are given only where an element's atoms differ by 0.05 e or more.", "A Bader charge is not an oxidation state: in a salt it's usually smaller, and in an alloy it also counts how the atoms share the space.", "Our own script averages the atoms' charges, and gives any maximum of the density on a bond between two like atoms of a non-metal or metalloid to those atoms.", "Electrons between the atoms, as in an electride, count as an atom's unless the density has a maximum there."], "values": {"mean_charges_e": {"Cu": 0.21, "Zn": 0.64, "P": -0.85}, "charges_of_unlike_sites_e": {"Cu1": 0.15, "Cu2": 0.26, "P1": -1.01, "P2": -0.69}, "mean_basin_volumes_Å3": {"Cu": 12.5, "Zn": 13.5, "P": 20.5}}, "structure": {"cell": {"a": 3.914, "c": 6.999}, "sites": [["Cu", "1a", 0, 0, 0], ["Cu", "1b", "1/3", "2/3", 0.1583], ["Zn", "1a", 0, 0, 0.3583], ["Zn", "1c", "2/3", "1/3", 0.654], ["P", "1b", "1/3", "2/3", 0.4969], ["P", "1c", "2/3", "1/3", 0.9858]], "relaxed_in": "r²SCAN", "starting_structure": "a calculated one from the Alexandria database"}, "ground_state": {"method": "r²SCAN", "program": "our DFT code", "energy_above_hull_meV_per_atom": 66, "magnetic_order": "none"}, "run_times": {"this_property": ["Our DFT code, r²SCAN single point with Bader charges (6 atoms, 1,125 k-points): 42 s on 4 vCPUs (Intel Xeon)."]}}